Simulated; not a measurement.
{"formula": "CaRh6Si4", "space_group": "P-6m2", "property": "Bader charges", "method": {"name": "r²SCAN, with Bader's analysis of the density", "program": "our DFT code", "known_error": "In our tests on over 100 crystals, our DFT code's and VASP's mean charges of an element differed by 0.01 e in the median, and by about 0.3 e at most, in perchlorates, where our DFT code's match a calculation with all the electrons."}, "notes": ["Sites are numbered by element in the order of the structure's list, and are given only where an element's atoms differ by 0.05 e or more.", "A Bader charge is not an oxidation state: in a salt it's usually smaller, and in an alloy it also counts how the atoms share the space.", "Our own script averages the atoms' charges, and gives any maximum of the density on a bond between two like atoms of a non-metal or metalloid to those atoms.", "Electrons between the atoms, as in an electride, count as an atom's unless the density has a maximum there."], "structure": {"cell": {"a": 6.981, "c": 3.75}, "sites": [["Ca", "1a", 0, 0, 0], ["Rh", "3j", 0.5333, 0.4667, 0], ["Rh", "3k", 0.1988, 0.8012, 0.5], ["Si", "1c", "1/3", "2/3", 0], ["Si", "3k", 0.7986, 0.2014, 0.5]], "relaxed_in": "r²SCAN", "starting_structure": "a calculated one from the Open Quantum Materials Database"}, "values": {"mean_charges_e": {"Ca": 1.4, "Rh": -0.71, "Si": 0.71}, "charges_of_unlike_sites_e": {"Si1": 0.96, "Si2": 0.63}, "mean_basin_volumes_Å3": {"Ca": 12.2, "Rh": 16.9, "Si": 11.1}}, "ground_state": {"method": "r²SCAN", "program": "our DFT code", "energy_above_hull_meV_per_atom": 0, "magnetic_order": "none"}, "run_times": {"this_property": ["Our DFT code, r²SCAN single point with Bader charges (11 atoms, 637 k-points): 42 s on 4 vCPUs (AMD EPYC)."]}}